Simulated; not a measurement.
{"formula": "BeSeO3·H2O", "space_group": "P2_12_12_1", "property": "shifts of the vibrations at Γ with pressure", "method": {"name": "harmonic modes at Γ, from force constants by perturbation theory in r²SCAN, in cells with 2% less and more volume, with the shape and atoms relaxed", "program": "The DFT code, with our own scripts for the modes and their slopes", "known_error": "In our tests on 14 insulators without moments, half of 62 measured slopes, all under 10 cm⁻¹ per GPa, were met within 0.4, and nine in ten within 1.1."}, "notes": ["A Grüneisen parameter is −d ln ν/d ln V, and a slope is that times the frequency over the bulk modulus, both at zero pressure and 0 K.", "In our tests, two codes' Grüneisen parameters differed by up to 0.15 for lines above 170 cm⁻¹, and mostly by up to 0.4 for those from 90 to 150, and none under 90 was compared. For a line near 90 cm⁻¹ that pressure softens fast, they were −5.9 and −4.4.", "Polar modes are taken at their transverse frequencies.", "The remaining notes are on the crystal's structure and ground state.", "The gap in r²SCAN is typically 20 to 30% too narrow, by our tests."], "values": {"highest_mode_slope_cm-1_per_GPa": -34.5, "highest_mode_gruneisen_parameter": -0.26, "least_gruneisen_parameter_of_modes_from_50_cm-1": -0.54, "modes": [{"frequency_cm-1": 67, "symmetry": "A", "allowed_in": "Raman", "gruneisen_parameter": 1.4, "slope_cm-1_per_GPa": 3.7, "kinetic_energy_and_motion": "Se 53%, O 46%"}, {"frequency_cm-1": 95, "symmetry": "A", "allowed_in": "Raman", "gruneisen_parameter": 2.3, "slope_cm-1_per_GPa": 8.8, "kinetic_energy_and_motion": "Se 52%, O 44%"}, {"frequency_cm-1": 106, "symmetry": "B1", "allowed_in": "Raman and infrared", "gruneisen_parameter": 1.5, "slope_cm-1_per_GPa": 6.5, "kinetic_energy_and_motion": "O 72%, Se 22%"}, {"frequency_cm-1": 106, "symmetry": "B3", "allowed_in": "Raman and infrared", "gruneisen_parameter": 1.0, "slope_cm-1_per_GPa": 4.4, "kinetic_energy_and_motion": "O 56%, Se 43%"}, {"frequency_cm-1": 112, "symmetry": "B2", "allowed_in": "Raman and infrared", "gruneisen_parameter": 0.7, "slope_cm-1_per_GPa": 3.0, "kinetic_energy_and_motion": "O 68%, Se 26%"}, {"frequency_cm-1": 113, "symmetry": "B1", "allowed_in": "Raman and infrared", "gruneisen_parameter": 0.7, "slope_cm-1_per_GPa": 3.2, "kinetic_energy_and_motion": "O 66%, Se 32%"}, {"frequency_cm-1": 124, "symmetry": "B3", "allowed_in": "Raman and infrared", "gruneisen_parameter": 0.8, "slope_cm-1_per_GPa": 4.0, "kinetic_energy_and_motion": "O 55%, Se 43%"}, {"frequency_cm-1": 128, "symmetry": "A", "allowed_in": "Raman", "gruneisen_parameter": 1.6, "slope_cm-1_per_GPa": 8.1, "kinetic_energy_and_motion": "O 71%, Se 19%"}, {"frequency_cm-1": 130, "symmetry": "B2", "allowed_in": "Raman and infrared", "gruneisen_parameter": 0.8, "slope_cm-1_per_GPa": 4.3, "kinetic_energy_and_motion": "O 58%, Se 40%"}, {"frequency_cm-1": 135, "symmetry": "B2", "allowed_in": "Raman and infrared", "gruneisen_parameter": 1.3, "slope_cm-1_per_GPa": 7.0, "kinetic_energy_and_motion": "O 70%, Se 23%"}, {"frequency_cm-1": 138, "symmetry": "B3", "allowed_in": "Raman and infrared", "gruneisen_parameter": 1.8, "slope_cm-1_per_GPa": 10.1, "kinetic_energy_and_motion": "O 79%, Se 15%"}, {"frequency_cm-1": 147, "symmetry": "B1", "allowed_in": "Raman and infrared", "gruneisen_parameter": 1.5, "slope_cm-1_per_GPa": 8.6, "kinetic_energy_and_motion": "O 72%, Se 22%"}, {"frequency_cm-1": 162, "symmetry": "A", "allowed_in": "Raman", "gruneisen_parameter": 1.0, "slope_cm-1_per_GPa": 6.6, "kinetic_energy_and_motion": "O 65%, Se 30%"}, {"frequency_cm-1": 170, "symmetry": "B1", "allowed_in": "Raman and infrared", "gruneisen_parameter": 0.75, "slope_cm-1_per_GPa": 5.0, "kinetic_energy_and_motion": "O 51%, Se 45%"}, {"frequency_cm-1": 177, "symmetry": "B2", "allowed_in": "Raman and infrared", "gruneisen_parameter": 0.83, "slope_cm-1_per_GPa": 5.8, "kinetic_energy_and_motion": "O 68%, Se 27%"}, {"frequency_cm-1": 187, "symmetry": "B3", "allowed_in": "Raman and infrared", "gruneisen_parameter": 0.71, "slope_cm-1_per_GPa": 5.3, "kinetic_energy_and_motion": "O 75%, Se 20%; shifts H₂O groups"}, {"frequency_cm-1": 195, "symmetry": "A", "allowed_in": "Raman", "gruneisen_parameter": 0.52, "slope_cm-1_per_GPa": 4.1, "kinetic_energy_and_motion": "O 63%, Se 34%"}, {"frequency_cm-1": 217, "symmetry": "B1", "allowed_in": "Raman and infrared", "gruneisen_parameter": 0.8, "slope_cm-1_per_GPa": 6.9, "kinetic_energy_and_motion": "O 56%, Se 38%"}, {"frequency_cm-1": 219, "symmetry": "B2", "allowed_in": "Raman and infrared", "gruneisen_parameter": 1.02, "slope_cm-1_per_GPa": 8.9, "kinetic_energy_and_motion": "O 73%, Se 20%"}, {"frequency_cm-1": 222, "symmetry": "A", "allowed_in": "Raman", "gruneisen_parameter": 0.17, "slope_cm-1_per_GPa": 1.5, "kinetic_energy_and_motion": "O 70%, Se 26%"}, {"frequency_cm-1": 240, "symmetry": "B3", "allowed_in": "Raman and infrared", "gruneisen_parameter": 0.73, "slope_cm-1_per_GPa": 7.0, "kinetic_energy_and_motion": "O 59%, Se 35%"}, {"frequency_cm-1": 258, "symmetry": "B1", "allowed_in": "Raman and infrared", "gruneisen_parameter": 0.34, "slope_cm-1_per_GPa": 3.5, "kinetic_energy_and_motion": "O 89%"}, {"frequency_cm-1": 261, "symmetry": "B2", "allowed_in": "Raman and infrared", "gruneisen_parameter": 0.35, "slope_cm-1_per_GPa": 3.6, "kinetic_energy_and_motion": "O 61%, Se 31%"}, {"frequency_cm-1": 268, "symmetry": "A", "allowed_in": "Raman", "gruneisen_parameter": 1.24, "slope_cm-1_per_GPa": 13.3, "kinetic_energy_and_motion": "O 85%; shifts H₂O groups"}, {"frequency_cm-1": 272, "symmetry": "B3", "allowed_in": "Raman and infrared", "gruneisen_parameter": 0.64, "slope_cm-1_per_GPa": 6.9, "kinetic_energy_and_motion": "O 81%"}, {"frequency_cm-1": 292, "symmetry": "B2", "allowed_in": "Raman and infrared", "gruneisen_parameter": 0.63, "slope_cm-1_per_GPa": 7.3, "kinetic_energy_and_motion": "O 86%"}, {"frequency_cm-1": 306, "symmetry": "A", "allowed_in": "Raman", "gruneisen_parameter": 0.26, "slope_cm-1_per_GPa": 3.2, "kinetic_energy_and_motion": "O 73%, Se 15%"}, {"frequency_cm-1": 309, "symmetry": "B1", "allowed_in": "Raman and infrared", "gruneisen_parameter": 0.51, "slope_cm-1_per_GPa": 6.3, "kinetic_energy_and_motion": "O 71%, Be 16%"}, {"frequency_cm-1": 318, "symmetry": "B1", "allowed_in": "Raman and infrared", "gruneisen_parameter": 0.3, "slope_cm-1_per_GPa": 3.8, "kinetic_energy_and_motion": "O 79%"}, {"frequency_cm-1": 328, "symmetry": "B3", "allowed_in": "Raman and infrared", "gruneisen_parameter": 0.48, "slope_cm-1_per_GPa": 6.3, "kinetic_energy_and_motion": "O 82%"}, {"frequency_cm-1": 338, "symmetry": "B3", "allowed_in": "Raman and infrared", "gruneisen_parameter": 0.54, "slope_cm-1_per_GPa": 7.3, "kinetic_energy_and_motion": "O 80%"}, {"frequency_cm-1": 345, "symmetry": "A", "allowed_in": "Raman", "gruneisen_parameter": 0.4, "slope_cm-1_per_GPa": 5.5, "kinetic_energy_and_motion": "O 93%"}, {"frequency_cm-1": 354, "symmetry": "A", "allowed_in": "Raman", "gruneisen_parameter": 0.53, "slope_cm-1_per_GPa": 7.5, "kinetic_energy_and_motion": "O 77%, Be 15%"}, {"frequency_cm-1": 365, "symmetry": "B2", "allowed_in": "Raman and infrared", "gruneisen_parameter": 0.25, "slope_cm-1_per_GPa": 3.6, "kinetic_energy_and_motion": "O 77%"}, {"frequency_cm-1": 387, "symmetry": "B2", "allowed_in": "Raman and infrared", "gruneisen_parameter": 0.42, "slope_cm-1_per_GPa": 6.5, "kinetic_energy_and_motion": "O 79%"}, {"frequency_cm-1": 387, "symmetry": "B1", "allowed_in": "Raman and infrared", "gruneisen_parameter": 0.53, "slope_cm-1_per_GPa": 8.1, "kinetic_energy_and_motion": "O 83%"}, {"frequency_cm-1": 407, "symmetry": "B3", "allowed_in": "Raman and infrared", "gruneisen_parameter": 0.02, "slope_cm-1_per_GPa": 0.3, "kinetic_energy_and_motion": "O 67%, Se 17%"}, {"frequency_cm-1": 442, "symmetry": "A", "allowed_in": "Raman", "gruneisen_parameter": 0.45, "slope_cm-1_per_GPa": 7.9, "kinetic_energy_and_motion": "O 83%"}, {"frequency_cm-1": 448, "symmetry": "B3", "allowed_in": "Raman and infrared", "gruneisen_parameter": 0.51, "slope_cm-1_per_GPa": 9.0, "kinetic_energy_and_motion": "O 84%"}, {"frequency_cm-1": 451, "symmetry": "B2", "allowed_in": "Raman and infrared", "gruneisen_parameter": 0.45, "slope_cm-1_per_GPa": 8.1, "kinetic_energy_and_motion": "O 86%"}, {"frequency_cm-1": 460, "symmetry": "B1", "allowed_in": "Raman and infrared", "gruneisen_parameter": 0.71, "slope_cm-1_per_GPa": 13.0, "kinetic_energy_and_motion": "O 94%"}, {"frequency_cm-1": 464, "symmetry": "B3", "allowed_in": "Raman and infrared", "gruneisen_parameter": 0.41, "slope_cm-1_per_GPa": 7.5, "kinetic_energy_and_motion": "O 89%"}, {"frequency_cm-1": 503, "symmetry": "B2", "allowed_in": "Raman and infrared", "gruneisen_parameter": 0.46, "slope_cm-1_per_GPa": 9.2, "kinetic_energy_and_motion": "O 78%"}, {"frequency_cm-1": 524, "symmetry": "A", "allowed_in": "Raman", "gruneisen_parameter": 0.19, "slope_cm-1_per_GPa": 4.0, "kinetic_energy_and_motion": "O 75%"}, {"frequency_cm-1": 544, "symmetry": "B1", "allowed_in": "Raman and infrared", "gruneisen_parameter": 0.3, "slope_cm-1_per_GPa": 6.5, "kinetic_energy_and_motion": "O 77%"}, {"frequency_cm-1": 636, "symmetry": "B1", "allowed_in": "Raman and infrared", "gruneisen_parameter": 0.62, "slope_cm-1_per_GPa": 15.7, "kinetic_energy_and_motion": "H 45%, Be 31%, O 18%"}, {"frequency_cm-1": 638, "symmetry": "B2", "allowed_in": "Raman and infrared", "gruneisen_parameter": 0.72, "slope_cm-1_per_GPa": 18.4, "kinetic_energy_and_motion": "H 51%, O 28%"}, {"frequency_cm-1": 641, "symmetry": "A", "allowed_in": "Raman", "gruneisen_parameter": 0.7, "slope_cm-1_per_GPa": 18.0, "kinetic_energy_and_motion": "H 49%, O 31%"}, {"frequency_cm-1": 646, "symmetry": "B3", "allowed_in": "Raman and infrared", "gruneisen_parameter": 0.88, "slope_cm-1_per_GPa": 22.7, "kinetic_energy_and_motion": "H 52%, Be 31%"}, {"frequency_cm-1": 678, "symmetry": "B3", "allowed_in": "Raman and infrared", "gruneisen_parameter": 0.54, "slope_cm-1_per_GPa": 14.6, "kinetic_energy_and_motion": "H 40%, Be 28%, O 24%"}, {"frequency_cm-1": 678, "symmetry": "A", "allowed_in": "Raman", "gruneisen_parameter": 0.16, "slope_cm-1_per_GPa": 4.4, "kinetic_energy_and_motion": "Be 49%, O 31%; stretches Be–O"}, {"frequency_cm-1": 685, "symmetry": "B1", "allowed_in": "Raman and infrared", "gruneisen_parameter": 0.37, "slope_cm-1_per_GPa": 10.1, "kinetic_energy_and_motion": "Be 57%, H 24%, O 16%; stretches Be–O"}, {"frequency_cm-1": 691, "symmetry": "B2", "allowed_in": "Raman and infrared", "gruneisen_parameter": 0.44, "slope_cm-1_per_GPa": 12.1, "kinetic_energy_and_motion": "Be 51%, H 27%, O 16%; stretches Be–O"}, {"frequency_cm-1": 704, "symmetry": "A", "allowed_in": "Raman", "gruneisen_parameter": 0.41, "slope_cm-1_per_GPa": 11.6, "kinetic_energy_and_motion": "Be 69%, O 25%; stretches Be–O"}, {"frequency_cm-1": 704, "symmetry": "B1", "allowed_in": "Raman and infrared", "gruneisen_parameter": 0.63, "slope_cm-1_per_GPa": 17.6, "kinetic_energy_and_motion": "H 47%, Be 33%, O 17%"}, {"frequency_cm-1": 713, "symmetry": "B2", "allowed_in": "Raman and infrared", "gruneisen_parameter": 0.11, "slope_cm-1_per_GPa": 3.1, "kinetic_energy_and_motion": "Be 60%, O 27%; stretches Be–O"}, {"frequency_cm-1": 723, "symmetry": "A", "allowed_in": "Raman", "gruneisen_parameter": 0.51, "slope_cm-1_per_GPa": 14.8, "kinetic_energy_and_motion": "H 40%, O 30%, Be 24%"}, {"frequency_cm-1": 732, "symmetry": "B1", "allowed_in": "Raman and infrared", "gruneisen_parameter": 0.15, "slope_cm-1_per_GPa": 4.3, "kinetic_energy_and_motion": "O 78%; stretches Se–O"}, {"frequency_cm-1": 733, "symmetry": "B2", "allowed_in": "Raman and infrared", "gruneisen_parameter": 0.3, "slope_cm-1_per_GPa": 8.7, "kinetic_energy_and_motion": "O 64%, H 19%; stretches Se–O"}, {"frequency_cm-1": 741, "symmetry": "A", "allowed_in": "Raman", "gruneisen_parameter": 0.55, "slope_cm-1_per_GPa": 16.4, "kinetic_energy_and_motion": "H 42%, Be 37%, O 20%"}, {"frequency_cm-1": 745, "symmetry": "B3", "allowed_in": "Raman and infrared", "gruneisen_parameter": 0.13, "slope_cm-1_per_GPa": 3.8, "kinetic_energy_and_motion": "Be 57%, O 33%; stretches Be–O"}, {"frequency_cm-1": 749, "symmetry": "B2", "allowed_in": "Raman and infrared", "gruneisen_parameter": 0.59, "slope_cm-1_per_GPa": 17.7, "kinetic_energy_and_motion": "Be 44%, H 30%, O 24%; stretches Be–O"}, {"frequency_cm-1": 754, "symmetry": "B3", "allowed_in": "Raman and infrared", "gruneisen_parameter": 0.12, "slope_cm-1_per_GPa": 3.6, "kinetic_energy_and_motion": "O 76%; stretches Se–O"}, {"frequency_cm-1": 769, "symmetry": "A", "allowed_in": "Raman", "gruneisen_parameter": 0.18, "slope_cm-1_per_GPa": 5.6, "kinetic_energy_and_motion": "O 75%; stretches Se–O and Be–O"}, {"frequency_cm-1": 770, "symmetry": "B1", "allowed_in": "Raman and infrared", "gruneisen_parameter": 0.82, "slope_cm-1_per_GPa": 25.1, "kinetic_energy_and_motion": "H 80%; turns H₂O groups"}, {"frequency_cm-1": 774, "symmetry": "A", "allowed_in": "Raman", "gruneisen_parameter": 0.58, "slope_cm-1_per_GPa": 17.9, "kinetic_energy_and_motion": "H 48%, O 33%, Be 16%"}, {"frequency_cm-1": 777, "symmetry": "B3", "allowed_in": "Raman and infrared", "gruneisen_parameter": 0.72, "slope_cm-1_per_GPa": 22.2, "kinetic_energy_and_motion": "H 88%; turns H₂O groups"}, {"frequency_cm-1": 779, "symmetry": "B3", "allowed_in": "Raman and infrared", "gruneisen_parameter": 0.49, "slope_cm-1_per_GPa": 15.4, "kinetic_energy_and_motion": "Be 63%, O 27%; stretches Be–O"}, {"frequency_cm-1": 783, "symmetry": "B2", "allowed_in": "Raman and infrared", "gruneisen_parameter": 0.5, "slope_cm-1_per_GPa": 15.5, "kinetic_energy_and_motion": "H 57%, O 27%; turns H₂O groups"}, {"frequency_cm-1": 794, "symmetry": "B1", "allowed_in": "Raman and infrared", "gruneisen_parameter": 0.39, "slope_cm-1_per_GPa": 12.4, "kinetic_energy_and_motion": "Be 69%, O 27%; stretches Be–O"}, {"frequency_cm-1": 822, "symmetry": "B1", "allowed_in": "Raman and infrared", "gruneisen_parameter": 0.02, "slope_cm-1_per_GPa": 0.5, "kinetic_energy_and_motion": "O 80%; stretches Se–O"}, {"frequency_cm-1": 827, "symmetry": "B3", "allowed_in": "Raman and infrared", "gruneisen_parameter": 0.1, "slope_cm-1_per_GPa": 3.4, "kinetic_energy_and_motion": "O 72%; stretches Se–O"}, {"frequency_cm-1": 851, "symmetry": "B2", "allowed_in": "Raman and infrared", "gruneisen_parameter": 0.17, "slope_cm-1_per_GPa": 5.6, "kinetic_energy_and_motion": "O 69%, H 18%; stretches Se–O"}, {"frequency_cm-1": 859, "symmetry": "B1", "allowed_in": "Raman and infrared", "gruneisen_parameter": 0.18, "slope_cm-1_per_GPa": 6.3, "kinetic_energy_and_motion": "O 52%, H 36%"}, {"frequency_cm-1": 864, "symmetry": "B3", "allowed_in": "Raman and infrared", "gruneisen_parameter": 0.31, "slope_cm-1_per_GPa": 10.6, "kinetic_energy_and_motion": "H 50%, O 44%"}, {"frequency_cm-1": 876, "symmetry": "A", "allowed_in": "Raman", "gruneisen_parameter": 0.06, "slope_cm-1_per_GPa": 2.1, "kinetic_energy_and_motion": "O 71%, H 18%; stretches Se–O"}, {"frequency_cm-1": 878, "symmetry": "B2", "allowed_in": "Raman and infrared", "gruneisen_parameter": 0.28, "slope_cm-1_per_GPa": 9.9, "kinetic_energy_and_motion": "H 66%, Be 21%; turns H₂O groups"}, {"frequency_cm-1": 892, "symmetry": "A", "allowed_in": "Raman", "gruneisen_parameter": 0.31, "slope_cm-1_per_GPa": 11.1, "kinetic_energy_and_motion": "H 67%, O 19%; turns H₂O groups"}, {"frequency_cm-1": 906, "symmetry": "B2", "allowed_in": "Raman and infrared", "gruneisen_parameter": 0.16, "slope_cm-1_per_GPa": 5.7, "kinetic_energy_and_motion": "O 68%, Be 15%; stretches Se–O and Be–O"}, {"frequency_cm-1": 942, "symmetry": "B3", "allowed_in": "Raman and infrared", "gruneisen_parameter": 0.17, "slope_cm-1_per_GPa": 6.5, "kinetic_energy_and_motion": "O 35%, Be 33%, H 31%; stretches Be–O"}, {"frequency_cm-1": 971, "symmetry": "B1", "allowed_in": "Raman and infrared", "gruneisen_parameter": 0.2, "slope_cm-1_per_GPa": 7.7, "kinetic_energy_and_motion": "H 42%, Be 31%, O 27%; stretches Be–O"}, {"frequency_cm-1": 1695, "symmetry": "B1", "allowed_in": "Raman and infrared", "gruneisen_parameter": 0.0, "slope_cm-1_per_GPa": 0.0, "kinetic_energy_and_motion": "H 93%; bends H₂O groups"}, {"frequency_cm-1": 1696, "symmetry": "A", "allowed_in": "Raman", "gruneisen_parameter": 0.01, "slope_cm-1_per_GPa": 0.5, "kinetic_energy_and_motion": "H 93%; bends H₂O groups"}, {"frequency_cm-1": 1700, "symmetry": "B2", "allowed_in": "Raman and infrared", "gruneisen_parameter": 0.0, "slope_cm-1_per_GPa": -0.1, "kinetic_energy_and_motion": "H 93%; bends H₂O groups"}, {"frequency_cm-1": 1703, "symmetry": "B3", "allowed_in": "Raman and infrared", "gruneisen_parameter": -0.01, "slope_cm-1_per_GPa": -0.4, "kinetic_energy_and_motion": "H 93%; bends H₂O groups"}, {"frequency_cm-1": 3144, "symmetry": "A", "allowed_in": "Raman", "gruneisen_parameter": -0.54, "slope_cm-1_per_GPa": -67.7, "kinetic_energy_and_motion": "H 93%; stretches O–H"}, {"frequency_cm-1": 3154, "symmetry": "B3", "allowed_in": "Raman and infrared", "gruneisen_parameter": -0.52, "slope_cm-1_per_GPa": -65.8, "kinetic_energy_and_motion": "H 93%; stretches O–H"}, {"frequency_cm-1": 3163, "symmetry": "B1", "allowed_in": "Raman and infrared", "gruneisen_parameter": -0.52, "slope_cm-1_per_GPa": -65.9, "kinetic_energy_and_motion": "H 94%; stretches O–H"}, {"frequency_cm-1": 3177, "symmetry": "B2", "allowed_in": "Raman and infrared", "gruneisen_parameter": -0.49, "slope_cm-1_per_GPa": -62.3, "kinetic_energy_and_motion": "H 94%; stretches O–H"}, {"frequency_cm-1": 3356, "symmetry": "A", "allowed_in": "Raman", "gruneisen_parameter": -0.27, "slope_cm-1_per_GPa": -36.5, "kinetic_energy_and_motion": "H 94%; stretches O–H"}, {"frequency_cm-1": 3362, "symmetry": "B2", "allowed_in": "Raman and infrared", "gruneisen_parameter": -0.27, "slope_cm-1_per_GPa": -36.4, "kinetic_energy_and_motion": "H 94%; stretches O–H"}, {"frequency_cm-1": 3371, "symmetry": "B1", "allowed_in": "Raman and infrared", "gruneisen_parameter": -0.25, "slope_cm-1_per_GPa": -33.8, "kinetic_energy_and_motion": "H 94%; stretches O–H"}, {"frequency_cm-1": 3373, "symmetry": "B3", "allowed_in": "Raman and infrared", "gruneisen_parameter": -0.26, "slope_cm-1_per_GPa": -34.5, "kinetic_energy_and_motion": "H 94%; stretches O–H"}], "bulk_modulus_GPa": 25, "percent_change_of_axes_for_1_percent_of_volume": {"a": 0.7, "b": 0.26, "c": 0.04}}, "structure": {"cell": {"a": 5.593, "b": 7.524, "c": 7.819}, "sites": [["Be", "4a", 0.114, 0.2383, 0.2323], ["H", "4a", 0.1325, 0.5918, 0.5588], ["H", "4a", 0.2269, 0.5381, 0.1845], ["Se", "4a", 0.2077, 0.0842, 0.5764], ["O", "4a", 0.091, 0.0874, 0.0836], ["O", "4a", 0.1614, 0.767, 0.2117], ["O", "4a", 0.21, 0.8302, 0.8841], ["O", "4a", 0.2336, 0.4152, 0.142]], "relaxed_in": "r²SCAN", "starting_structure": "a calculated one from the Materials Project"}, "ground_state": {"method": "r²SCAN", "program": "dft", "energy_above_hull_meV_per_atom": 0, "magnetic_order": "none"}, "notes_on_the_results": {"notes": ["A separate calculation of its harmonic spectrum, by frozen waves, found no imaginary mode at its own wavevectors."]}, "run_times": {"this_property": ["r²SCAN relaxation in a fixed cell, 6 runs (32 atoms, 120 k-points): from 19 s (2 steps) to 50 s (7 steps) on 16 vCPUs (AMD EPYC), summing to 3.2 min.", "r²SCAN DFPT Γ-point phonons with their ground state, 3 runs (32 atoms, 36 k-points): 73 s to 2.3 min each on 16 vCPUs (Intel Xeon), summing to 4.9 min.", "Together these used 2.2 vCPU-hours."]}}